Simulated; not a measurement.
{"formula": "AlTi4N3", "space_group": "P6_3/mmc", "property": "the thermal expansion, the Grüneisen parameter, and the volume and bulk modulus when warm", "method": {"name": "quasi-harmonic phonons, starting from the crystal as relaxed in r²SCAN", "program": "The DFT code; the learned potential PET-OMAD; the learned potential PET-MAD; the learned potential PET-OMat", "settings": {"functional": "r2SCAN", "axes": false}, "run_in": "r²SCAN", "by_quantity": ["bulk modulus: r²SCAN, Reuss's bound at 300 K", "Grüneisen parameter: r²SCAN, quasi-harmonic to first order, at 300 K", "heat capacity: r²SCAN, quasi-harmonic to first order, at constant pressure, with the electrons' part, if any, at 300 K", "linear thermal expansion: r²SCAN, quasi-harmonic to first order, at 300 K; a mean over directions", "mean linear thermal expansion: r²SCAN, quasi-harmonic to first order; a mean over directions"], "in_general": "Phonons at a few wavevectors are calculated with the crystal pulled and pushed, after relaxing it in the chosen functional. Grüneisen's relation gives the expansion, at the volume of 0 K. Further anharmonicity and magnetic disorder are left out. For 50 simple crystals at 300 K, PBEsol and r²SCAN were typically 5–10% off measurement, and one time in ten a quarter off (Adachi, 2009; Corruccini and Gniewek, 1961; others). The DFT code gives the forces and stresses. Our own scripts take the compliance and the phonons by finite differences, and sum over the modes. Learned potentials, on structures that they relaxed, usually guide the choice of wavevectors and swelling.", "caveats": ["Learned potentials only chose its wavevectors and screened its stability.", "This first-order formula was chosen here over the full quasi-harmonic one because it matched measured expansions better, and this crystal may have been among those compared."]}, "values": {"mean_linear_thermal_expansion_at_300_K_by_r²SCAN_in_10⁻⁶/K": 7.1, "mean_linear_thermal_expansion_from_300_to_1000_K_by_r²SCAN_in_10⁻⁶/K": 8.7, "mean_Grüneisen_parameter_at_300_K_by_r²SCAN": 1.59, "thermal_pressure_coefficient_at_300_K_by_r²SCAN_in_MPa/K": 4.4, "Reuss_bulk_modulus_at_300_K_by_r²SCAN_in_GPa": "202.9 (and 211.1 at 0 K without vibrations)", "heat_capacity_at_constant_pressure_at_300_K_by_r²SCAN_in_J/(K·mol_of_atoms)": 19.1, "volume_at_300_K_with_vibrations_by_r²SCAN_in_Å³_per_atom": "11.37 (and 11.25 without them)", "mean_linear_thermal_expansion_at_300_K_in_the_full_quasi-harmonic_approximation_by_r²SCAN_in_10⁻⁶/K": 7.3, "share_of_the_positive_part_of_the_expansion_at_300_K_that_modes_with_a_negative_Grüneisen_parameter_cancel_by_r²SCAN_in_%": 0}, "structure": {"cell": {"a": 2.98, "c": 23.405}, "sites": [["Al", "2c", "1/3", "2/3", 0.25], ["Ti", "4e", 0, 0, 0.1544], ["Ti", "4f", "1/3", "2/3", 0.0539], ["N", "2a", 0, 0, 0], ["N", "4f", "1/3", "2/3", 0.6052]], "relaxed_in": "r²SCAN", "starting_structure": "a measured one from the Crystallography Open Database"}, "notes_on_the_results": {"notes": ["Thermal expansion, quasi-harmonic to first order, in the DFT code with r²SCAN. The phonons are frozen waves at 2 special wavevectors, in supercells of up to 32 atoms, with the crystal pulled and pushed by up to 0.8%. The wavevectors were chosen by the learned potentials PET-OMAD and PET-MAD, which give 7.6 and 7.4 × 10⁻⁶/K for the mean coefficient, on structures that the potentials relaxed and DFT didn't. In our tests such a set typically missed a denser one's mean coefficient by 1%, and one time in ten by 4%.", "At 300 K the mean linear coefficient is 7.1 × 10⁻⁶/K. The mean coefficient is 2.3 at 100 K, 5.5 at 200 K, 8.0 at 400 K, 8.5 at 500 K, 9.0 at 700 K, 9.3 at 1000 K and 9.5 at 1300 K, and averages 8.7 from 300 to 1000 K. The modes and the stiffness are kept as at 0 K, so a real crystal's coefficient usually rises further when hot.", "At 300 K the coefficient is the mean Grüneisen parameter, 1.59, times the heat capacity, 2.77 J/(K cm³), over three times the bulk modulus, 205.5 GPa by Reuss's bound, all at the volume that zero-point motion gives at 0 K. The first two multiply to the thermal pressure coefficient, by which the pressure rises at fixed volume: 4.40 MPa/K. The full quasi-harmonic approximation, which lets the crystal soften as it swells and here, as a simplification, takes each frequency as a straight line in the strain, gives 7.3 × 10⁻⁶/K, which is no surer.", "The lowest third of the modes, at 208 cm⁻¹ on average and with 73% of their kinetic energy on Ti, have a Grüneisen parameter of 1.64, and add 3.0 × 10⁻⁶/K to the mean coefficient. For the middle third (349 cm⁻¹, 71% on Ti) those are 1.61 and 2.5, and for the highest (577 cm⁻¹, 94% on N) 1.42 and 1.5. In our test, a finer set of wavevectors typically moved such a parameter by under 0.1, but by up to 0.4, and a frequency by up to 6%. The electrons add 0.1 × 10⁻⁶/K to the mean coefficient. No mode at these wavevectors has a negative Grüneisen parameter.", "Zero-point motion changes the static crystal's volume by +0.73%, and warming to 300 K by a further +0.34%, which makes 11.37 Å³ per atom. That takes the bulk modulus from the static crystal's 211.1 GPa to 202.9. The heat capacity at 300 K is 18.9 J/(K·mol of atoms) at constant volume, and 19.1 at constant pressure. Of each, 0.2 is the electrons'.", "The calculated modes' frequencies follow, in cm⁻¹ at the volume of 0 K, with each one's Grüneisen parameter under an even pressure in brackets. At A, which stands for 25.0% of the zone: 4 × 41 (1.65), 2 × 62 (1.74), 4 × 121 (1.64), 4 × 175 (1.87), 2 × 193 (1.43), 4 × 213 (1.86), 4 × 230 (1.89), 2 × 304 (1.67), 2 × 365 (1.85), 2 × 402 (1.47), 4 × 495 (1.64), 2 × 551 (1.56), 2 × 565 (1.45), 4 × 574 (1.42), 4 × 585 (1.40), 2 × 601 (1.31). At L, which stands for 75.0% of the zone: 2 × 176 (1.67), 2 × 228 (1.88), 2 × 242 (1.24), 2 × 244 (2.00), 2 × 263 (1.72), 2 × 273 (1.19), 2 × 275 (1.18), 2 × 277 (1.68), 2 × 278 (1.27), 2 × 314 (1.73), 2 × 321 (1.68), 2 × 335 (1.72), 2 × 335 (1.61), 2 × 363 (1.75), 2 × 382 (1.64), 2 × 510 (1.52), 2 × 540 (1.47), 2 × 540 (1.49), 2 × 559 (1.40), 2 × 580 (1.35), 2 × 592 (1.38), 2 × 599 (1.37), 2 × 608 (1.42), 2 × 621 (1.36).", "In DFT the crystal is stable at the wavevectors that were calculated, near the volume that zero-point motion gives it, and hasn't been tested elsewhere. The electrons are smeared by 0.25 eV, which can hide an instability that comes from states near the Fermi level. The crystal is stable throughout the zone in the learned potentials PET-OMAD, PET-MAD and PET-OMat, on structures that the potentials relaxed and DFT didn't. Left out are defects, melting and other changes of phase, and any anharmonicity beyond the modes' shift with strain."], "on_the_method": {"caveats": ["The wavevectors were chosen by the learned potentials PET-OMAD and PET-MAD, which give 7.6 and 7.4 × 10⁻⁶/K for the mean coefficient, on structures that the potentials relaxed and DFT didn't. In our tests such a set typically missed a denser one's mean coefficient by 1%, and one time in ten by 4%.", "For the middle third (349 cm⁻¹, 71% on Ti) those are 1.61 and 2.5, and for the highest (577 cm⁻¹, 94% on N) 1.42 and 1.5. In our test, a finer set of wavevectors typically moved such a parameter by under 0.1, but by up to 0.4, and a frequency by up to 6%."]}}, "run_times": {"this_calculation": ["The learned potential PET-OMAD, relaxation, and quasi-harmonic phonons in supercells (16-atom unit cell): 2.4 min on 4 vCPUs (Intel Xeon).", "The learned potential PET-MAD, relaxation, and quasi-harmonic phonons in supercells (16-atom unit cell): 3.2 min on 4 vCPUs (Intel Xeon).", "The learned potential PET-OMat, relaxation, and quasi-harmonic phonons in supercells (16-atom unit cell): 2.1 min on 4 vCPUs (Intel Xeon).", "r²SCAN single point, 14 runs (16 atoms, 294 k-points): 10 to 21 s each on 4 vCPUs, summing to 3.5 min.", "r²SCAN single point, 24 runs (32 atoms): from 22 s (80 k-points) to 64 s (121 k-points) on 16 vCPUs, summing to 14 min.", "Together these used 4.5 vCPU-hours."]}}